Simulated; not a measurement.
{"title": "The resistivity that dilute Si adds to Nb", "method": "Plane-wave PAW DFT in our DFT code, at 570 eV with a Fermi–Dirac smearing of 0.1 eV. In a small cell of 64 sites, r²SCAN relaxed each defect from one or more shaken starts with no symmetry, and the lowest end was searched for lower electronic and magnetic states in each functional but LAK, which is run without spin, and only where r²SCAN finds no moment. A moment that gains under 0.01 eV is dropped. That form, and up to two within 0.2 eV of it, were then relaxed with their symmetry held in a large cell of 216 sites at the crystal's own lattice, which chose between them. The resistivity is that of a lone defect in the infinite metal, to all orders in the large cell's self-consistent potential (on 4×4×4 k-points), and is averaged over its equivalent sites and orientations. One at.% is one defect for each 100 of the crystal's atoms. PBEsol, RPBE and LAK take the same structure, scaled to their own volume of the crystal. It's the cold, dilute limit, with no phonons, clusters or Kondo effect, and with no spin–orbit coupling unless that is named.", "our tests": "In our r²SCAN tests on about ten symmetric defects in six good metals, a denser mesh or a smearing of 0.04 eV changed the resistivity by at most 2%, and a cell of half the size by at most 4% (or 5% for one very weak scatterer). On 28 impurities' places, about twice as many fresh starts of the same kinds found nothing lower by more than about 0.01 eV, but other kinds of start often did. The functionals' spread is no bound on the error. Where H, B, C, N, O, F, P, S, Cl or Ar stands for a host atom, it was also searched from farther off that site. That found a lower form or pair at about one site in five, as their records say. Other guests had that search only in a few roomy hosts. About 600 of the searched sites also had a wider search in VASP, which led to a still lower form or pair at about 4% of them, so some of the rest probably have one too.", "lab check": "This method passed its lab check on elemental metals. The main method differed from the measured residual resistivities of 67 solutes and vacancies, in 12 elemental metals, by 30% on average, where our limit for passing is 35%. The 6 vacancies were off by a factor of 1.6 on average (5 too high), and the 12 solutes in cobalt by a factor of 1.6 on average (11 too low). The worst was a magnetic solute, too low by a factor of 4.9 in r²SCAN, but within a quarter in three other functionals. The main method differed from 6 less certain values, among them Ru's only two, by a factor of 2.3 on average. We found no measurement for Rh, Ir or a compound.", "host": {"formula": "Nb", "structure": "bcc", "space group": "Im-3m (229)", "a, b and c in r²SCAN, Å": [3.304, 3.304, 3.304]}, "defects": [{"defect": "Si on the Nb site", "the added resistivity in the dilute limit, in µΩ·cm per at.%, as a mean over directions": {"r²SCAN": 4.97, "PBEsol": 4.78, "RPBE": 4.97, "LAK": 5.34}, "the methods' range, as % of their mean": 11, "that resistivity from the small cell, in r²SCAN": {"relaxed": 4.9, "with the host's atoms left on their sites": 4.69}, "the relaxed defect, in r²SCAN": {"nearest atoms' distances from it, Å (and those of their sites in the perfect crystal)": ["8 Nb at 2.84 (2.86)", "6 Nb at 3.25 (3.30)"], "largest move of a host atom, Å": 0.05, "swelling of the crystal at a fixed number of sites, Å³, from the stress": -5.9, "Bader charge, e": -1.2}, "search": {"starts": 1}}], "series": ["The resistivity of Si in place of an atom in conductors for wiring", "The resistivity of foreign atoms on the Nb site of Nb"], "structures, in r²SCAN": {"crystal": {"primitive vectors, Å": [[-1.6522, 1.6522, 1.6522], [1.6522, -1.6522, 1.6522], [1.6522, 1.6522, -1.6522]], "atoms, Å": ["Nb 0 0 0"], "supercell, in primitive vectors": [[6, 0, 0], [0, 6, 0], [0, 0, 6]]}, "Si on the Nb site": {"place in the crystal, Å": [0.0, 0.0, 0.0], "nearest atoms, from there": ["Si 0 0 0", "Nb 1.639 1.639 -1.639", "Nb -1.639 -1.639 1.639", "Nb 1.639 -1.639 1.639", "Nb -1.639 1.639 -1.639", "Nb -1.639 1.639 1.639", "Nb 1.639 1.639 1.639", "Nb 1.639 -1.639 -1.639", "Nb -1.639 -1.639 -1.639", "Nb 3.252 0 0", "Nb -3.252 0 0", "Nb 0 3.252 0", "Nb 0 0 3.252", "Nb 0 -3.252 0", "Nb 0 0 -3.252", "Nb 0 -3.299 3.299", "Nb 0 3.299 -3.299", "Nb -3.299 0 3.299", "Nb 3.299 3.299 0", "Nb 3.299 0 3.299", "Nb -3.299 3.299 0", "Nb 0 3.299 3.299", "Nb 0 -3.299 -3.299", "Nb 3.299 0 -3.299", "Nb 3.299 -3.299 0", "Nb -3.299 0 -3.299", "Nb -3.299 -3.299 0"]}}, "run_times": ["r²SCAN relaxation of the perfect crystal in our DFT code (1 atoms): 4 s on 8 vCPUs (AMD EPYC).", "r²SCAN relaxations from several starts, without symmetry, in our DFT code (64 atoms): 688 s on 16 vCPUs (Intel Xeon).", "r²SCAN search for lower electronic states in our DFT code (64 atoms): 504 s on 16 vCPUs (AMD EPYC).", "PBEsol stresses of the perfect crystal, for its volume, in our DFT code (1 atoms): 7 s on 8 vCPUs (AMD EPYC).", "PBEsol search for lower electronic states in our DFT code (64 atoms): 155 s on 16 vCPUs (AMD EPYC 9R45).", "RPBE stresses of the perfect crystal, for its volume, in our DFT code (1 atoms): 7 s on 8 vCPUs (AMD EPYC).", "RPBE search for lower electronic states in our DFT code (64 atoms): 421 s on 16 vCPUs (Intel Xeon).", "r²SCAN relaxation in our DFT code (216 atoms): 317 s on 16 vCPUs (Intel Xeon 6975P-C).", "r²SCAN residual resistivity in our DFT code, 3 runs (64 to 216 atoms): 58 to 881 s each on 16 vCPUs (AMD EPYC, Intel Xeon).", "PBEsol residual resistivity in our DFT code (216 atoms): 735 s on 16 vCPUs (Intel Xeon 6975P-C).", "RPBE residual resistivity in our DFT code (216 atoms): 395 s on 16 vCPUs (AMD EPYC).", "LAK stresses of the perfect crystal, for its volume, in our DFT code (1 atoms): 10 s on 8 vCPUs (AMD EPYC).", "LAK residual resistivity in our DFT code (216 atoms): 360 s on 16 vCPUs (AMD EPYC).", "r²SCAN single point on the perfect supercell in our DFT code, 2 runs (64 to 216 atoms): 40 to 60 s each on 16 vCPUs (AMD EPYC, Intel Xeon).", "PBEsol single point on the perfect supercell in our DFT code (216 atoms): 57 s on 16 vCPUs (AMD EPYC).", "RPBE single point on the perfect supercell in our DFT code (216 atoms): 57 s on 16 vCPUs (AMD EPYC).", "r²SCAN stresses of the perfect crystal, for its volume, in our DFT code (1 atoms): 8 s on 8 vCPUs (AMD EPYC)."]}